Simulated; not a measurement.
{"series": "Loss of F from BF2Z as a radical, in the gas", "what_changes": "the ligand Z, which stays", "about": "These values are gathered from the members' own records, and the series may have further members that aren't given here. A pair of members is compared in the methods that have both. The methods disagree on it if two put it in opposite orders, each by more than any stated margin, and it's otherwise too close to tell if one is within that margin. Signs are counted likewise. A percentage is null where the mean size is within the margin. Agreement between methods doesn't show that they're right.", "quantities": [{"quantity": "the reaction's enthalpy at 298 K, in kJ/mol", "methods_and_checks": ["Single points, in Gaussian bases, on PBE0-D3(BJ) structures, with shared vibrational and spin–orbit terms. CCSD(T) is in a triple-zeta basis, with MP2's correction to quadruple zeta. A member may never have been made. The check that follows covers only the members that are marked as within it. On 36 measured main-group bond enthalpies (nearly all to H, halogens or alkyls, and none of them to Ga or In), ωB97M-V is off by a mean of 10 kJ/mol (3.1%), and passes the marks that were set beforehand."], "members": [{"member": "BHF2 (Z = H)", "ωB97M-V": 723.4, "PBE0-D3(BJ)": 702.9, "r²SCAN-D4": 705.0, "ωB97M(2)": 718.3, "CCSD(T)": 719.6}, {"member": "BMeF2 (Z = Me)", "ωB97M-V": 722.3, "PBE0-D3(BJ)": 699.9, "r²SCAN-D4": 702.2, "ωB97M(2)": 716.8, "CCSD(T)": 718.4}, {"member": "BF3 (Z = F)", "ωB97M-V": 712.7, "PBE0-D3(BJ)": 691.0, "r²SCAN-D4": 692.6, "ωB97M(2)": 705.4, "CCSD(T)": 710.5}, {"member": "BF2Cl (Z = Cl)", "ωB97M-V": 706.6, "PBE0-D3(BJ)": 683.4, "r²SCAN-D4": 684.6, "ωB97M(2)": 700.1, "CCSD(T)": 700.9}, {"member": "BF2(OH) (Z = OH, hydroxo)", "ωB97M-V": 707.7, "PBE0-D3(BJ)": 685.7, "r²SCAN-D4": 687.1, "ωB97M(2)": 700.9, "CCSD(T)": 704.6}], "agreement": {"margin": 4.0, "all methods": {"on_each_member's_sign": {"agree": 5, "disagree": 0}, "on_each_pair's_order": {"agree": 8, "disagree": 0, "too_close_to_tell": 2}}, "PBE0-D3(BJ) against ωB97M-V": {"on_each_member's_sign": {"agree": 5, "disagree": 0}, "on_each_pair's_order": {"agree": 8, "disagree": 0, "too_close_to_tell": 2}, "mean_difference": -22.0, "mean_absolute_difference_as_percent_of_the_mean_size": 3.1, "mean_absolute_difference_in_changes_between_members_as_percent_of_their_mean_size": 12.7}, "r²SCAN-D4 against ωB97M-V": {"on_each_member's_sign": {"agree": 5, "disagree": 0}, "on_each_pair's_order": {"agree": 8, "disagree": 0, "too_close_to_tell": 2}, "mean_difference": -20.2, "mean_absolute_difference_as_percent_of_the_mean_size": 2.8, "mean_absolute_difference_in_changes_between_members_as_percent_of_their_mean_size": 16.0}, "ωB97M(2) against ωB97M-V": {"on_each_member's_sign": {"agree": 5, "disagree": 0}, "on_each_pair's_order": {"agree": 8, "disagree": 0, "too_close_to_tell": 2}, "mean_difference": -6.24, "mean_absolute_difference_as_percent_of_the_mean_size": 0.9, "mean_absolute_difference_in_changes_between_members_as_percent_of_their_mean_size": 11.8}, "CCSD(T) against ωB97M-V": {"on_each_member's_sign": {"agree": 5, "disagree": 0}, "on_each_pair's_order": {"agree": 8, "disagree": 0, "too_close_to_tell": 2}, "mean_difference": -3.74, "mean_absolute_difference_as_percent_of_the_mean_size": 0.5, "mean_absolute_difference_in_changes_between_members_as_percent_of_their_mean_size": 16.2}}}, {"quantity": "the length of the bond that breaks, in Å", "methods_and_checks": ["Relaxed in PBE0-D3(BJ), in the DFT code. On 33 measured gas-phase bond lengths, PBE0-D3(BJ) is off by a mean of 0.009 Å (0.5%), and passes the marks that were set beforehand."], "members": [{"member": "BHF2 (Z = H)", "PBE0-D3(BJ)": 1.313}, {"member": "BMeF2 (Z = Me)", "PBE0-D3(BJ)": 1.323}, {"member": "BF3 (Z = F)", "PBE0-D3(BJ)": 1.311}, {"member": "BF2Cl (Z = Cl)", "PBE0-D3(BJ)": 1.311}, {"member": "BF2(OH) (Z = OH, hydroxo)", "PBE0-D3(BJ)": 1.327}]}]}